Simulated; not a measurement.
{"formula": "CaMgAu4", "space_group": "P6/mmm", "property": "optical response and colour of a metal", "method": {"name": "r²SCAN", "program": "dft", "known_error": "In our tests on 21 metals, its reflectance near 633 nm missed the measured one by 4 percentage points in the median, but by 19 to 28 in copper, TiN and AuAl₂, and in an earlier test by 38 in VN."}, "notes": ["The spectrum is that of independent particles, without local fields or spin–orbit coupling. The free electrons' damping isn't calculated, but taken as 0.1 eV. The transitions between bands are smeared by 0.1 eV, and their lifetimes, which would smooth peaks and dips, are left out.", "A reflectance is a flat surface's at normal incidence, and the colour is that of its mirror reflection in daylight. They and ε are means over polarisations. The film is free-standing and has that mean ε, and the sunlight is AM1.5G. The sphere is far smaller than the wavelength, and a value for a range is a mean over photon energy. The dip is the lowest clear local minimum from 390 to 750 nm, and its place is only rough.", "r²SCAN puts the filled d bands of Au too high, so any transitions from them begin too low, in a true metal by some tenths of an eV.", "The lowest plasmon is taken as the first energy at which ε₁ rises through zero with an ε₂ under 2, or under 5 if that zero is sharp. The strongest peak of energy loss can lie far higher."], "structure": {"cell": {"a": 4.646, "c": 6.659}, "sites": [["Ca", "1a", 0, 0, 0], ["Mg", "1b", 0, 0, 0.5], ["Au", "4h", "1/3", "2/3", 0.2762]], "relaxed_in": "r²SCAN", "starting_structure": "a calculated one from the Alexandria database"}, "values": {"unscreened_plasma_energy_of_free_electrons_eV": 7.06, "least_unscreened_plasma_energy_over_polarisations_eV": 5.26, "polarisation_of_plasmon_and_onset": "across c", "lowest_plasmon_eV": 3.02, "interband_onset_eV": null, "width_of_clear_window_above_plasmon_eV": 0.0, "reflectance_percent": {"450 nm": 62, "550 nm": 73, "633 nm": 71, "650 nm": 71}, "permittivity_at_633_nm": {"ε1": -8.8, "ε2": 9.0}, "dip_in_reflectance": {"wavelength_nm": 410, "reflectance_percent": 36}, "interband_ε2": {"0.5 eV": 3.0, "0.75 eV": 2.3, "1 eV": 12, "1.25 eV": 15, "1.5 eV": 18, "2 eV": 8.3, "3 eV": 5.4, "5 eV": 5.2}, "plasmonic_quality_−ε1/ε2_at_633_nm": 0.98, "colour_CIELAB": {"L*": 88, "a*": -4, "b*": 9, "C*": 10}, "sunlight_absorbed_by_an_opaque_piece_percent": 30, "daylight_through_a_10_nm_film_percent": 41, "width_of_hyperbolic_range_eV": 0.0, "absorption_of_a_small_sphere_in_water_um2_per_um3": {"400 to 700 nm": 33, "700 to 1350 nm": 5.7}, "mean_interband_ε2_from_800_to_2500_nm": 10}, "ground_state": {"method": "r²SCAN", "program": "dft", "energy_above_hull_meV_per_atom": 82, "magnetic_order": "none"}, "notes_on_the_results": {"notes": ["The free electrons' plasma energy is 7.06 eV (7.8 across c and 5.3 along c). The plasmon is given for light polarised across c, where the crystal conducts best. With the transitions between bands, the lowest plasmon lies at 3.02 eV, where that polarisation's ε₁ rises through zero and ε₂, with the free electrons' part, is 3.2. With such a loss a zero counts only if its width is under a fifth of its energy, and this one's width is 0.51 eV. By axis, the lowest plasmons are: 3.02 eV across c and none under 8 eV (a zero at 1.16 eV is too damped) along c.", "Up to 8 eV, the mean ε₂ of the transitions between bands has a local peak of 18 at 1.4 eV. For light polarised across c, the ε₂ of the transitions between bands is already over 1 at 0.3 eV, the lowest energy that is looked at, so no onset is given. But it falls under 1 higher up. Counting only energies below 5 eV, it stays there longest from 0.40 eV, and that stretch ends at 0.81 eV. It is over 1 at the plasmon, so no clear window, in which it would stay under 1, opens there.", "At 633 nm, by axis, ε is −18 + 6.4i across c and 8.6 + 14i along c. Depending on the polarisation, it reflects 86% across c and 42% along c, a contrast of 43 points by the unrounded values.", "Between 0.5 and 5 eV, a small sphere of it in water absorbs with its most prominent peak at 2.80 eV, where its cross-section for each volume is 86 μm² per μm³ and ε is −3.2 + 2.4i for the polarisation that absorbs most. The sphere's plasmon needs ε₁ near −3.5 and a small ε₂.", "From 1.38 eV to 2.57 eV, ε₁ is negative for one polarisation and positive for another, and that is the widest of several such stretches. But to count as hyperbolic it has to be larger in size than ε₂ in both, and no such range is 0.05 eV wide. Within that stretch it comes nearest at 1.84 eV, where ε is −21 + 8.7i across c and 7.5 + 11i along c."]}, "run_times": {"this_property": ["r²SCAN single point with independent-particle optics (6 atoms, 700 k-points, 92 bands, k·p interpolation between the k-points): 42 s on 4 vCPUs (Intel Xeon)."]}}